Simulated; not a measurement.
{"material": "amorphous Si₆₆La₃₄ oxynitride with 26% N", "family": "silicate glasses and oxynitrides", "design": {"base": "Si", "second": "La", "second_percent": 34, "third": null, "third_percent": 0, "fourth": null, "fourth_percent": 0, "nitrogen": 26}, "nominal_atomic_percent": {"La": 12.98, "N": 16.07, "O": 45.75, "Si": 25.2}, "method": "One cell of this glass, which learned potentials quenched from the melt and DFT then relaxed. One cell's values scatter about the glass's. Springs kept the hot anions from pairing. So fast a quench leaves more disorder than a real glass has, and the composition may really crystallise or unmix. VASP then calculated the cells in r²SCAN+rVV10 at one k-point, without spin. A learned potential proposes how the ions follow a strain or a field, and directions in which it slides are pinned. That can leave one cell's modulus a fifth too high. The moduli are Voigt's averages, an upper bound. Neighbours are counted within 1.32 times the cation's usual distance to its three nearest anions, and their means are over the cations. The mean bond length averages each kind of bond's median. The formation energy is from the elements' crystals and molecules, with no correction. The electrons' responses are plain r²SCAN's. The spectrum is of independent electrons on a finer mesh, with the empty bands raised by HSE06's shift. Tauc's line is fitted where α is 30,000 to 200,000 per cm, and no gap is given where it ends well below the cells' lowest transitions. The index is at 633 nm, from ε∞ in a finite field, with that spectrum's dispersion.", "check_against_measurements": {"summary": "Against measurements on dense films and bulk glasses of oxides and oxynitrides, this method's mean error, and its root-mean-square error in a change, were: density 1% low and 5% (45 cases); Young's modulus 18% low and 21% (29 cases); index 1% high and 3% (34 cases); dielectric constant κ 3% low and 37% (76 cases); Tauc gap 13% low and 23% (31 cases, and 1 with no value). Over amorphous materials of all sorts, they were 1% high and 2% for 50 bond lengths, and 1% high and 13% for 53 coordination numbers. No formation energy or thermal conductivity was compared.", "properties": {"density": {"bar": "met", "least_change_taken_as_resolved": "12%"}, "Young's modulus": {"bar": "missed, with an error in a change of 21% (23% among films), against a bar of 11% and 64% for predicting no change", "least_change_taken_as_resolved": "26%"}, "refractive index": {"bar": "missed, with an error in a change of 4.1% among films, against a bar of 3.5% and 19% for predicting no change", "least_change_taken_as_resolved": "7%"}, "dielectric constant κ": {"bar": "missed, with an error in a change of 37% (45% among films), against a bar of 15% and 90% for predicting no change", "least_change_taken_as_resolved": "45%"}, "Tauc gap": {"bar": "missed, with an error in a change of 23%, against a bar of 9% and 39% for predicting no change", "least_change_taken_as_resolved": "26%"}, "mean bond length": {"bar": "missed, with an error in a change of 2.7% among films, against a bar of 2% and 22% for predicting no change", "least_change_taken_as_resolved": "4%"}, "mean coordination number": {"bar": "missed, with an error in a change of 13% (15% among films), against a bar of 10% and 69% for predicting no change", "least_change_taken_as_resolved": "17%"}}}, "atoms_in_the_cell": {"La": 13, "N": 17, "O": 46, "Si": 26}, "density_g_per_cm3": 4.196, "youngs_modulus_gpa": 93.641, "mean_coordination": 5.128, "mean_bond_length_angstrom": 2.091, "formation_energy_ev_per_atom": -2.717, "static_dielectric_constant": 12.605, "refractive_index": 1.866, "tauc_gap_ev": 4.932, "bulk_modulus_gpa": 74.727, "shear_modulus_gpa": 36.263, "electronic_dielectric_constant": 3.401, "hse06_gap_between_levels_at_gamma_ev": 4.604, "failures": [], "structure_from_the_learned_potential": {"cubic_cell_side_angstrom": 11.175, "positions_angstrom": {"La": [[3.076, 0.944, 7.372], [7.591, 8.904, 4.488], [8.203, 4.857, 10.176], [7.55, 4.411, 6.068], [4.761, 10.057, 2.029], [0.222, 9.205, 6.263], [2.523, 4.029, 9.584], [10.344, 2.343, 8.031], [4.221, 2.791, 3.962], [9.557, 0.662, 1.246], [10.214, 7.428, 1.763], [5.953, 0.329, 9.397], [1.499, 10.997, 3.509]], "N": [[8.72, 8.534, 0.022], [5.735, 5.883, 1.081], [2.754, 9.438, 6.712], [4.858, 5.038, 9.774], [1.538, 8.099, 0.007], [5.808, 0.591, 3.788], [2.421, 1.939, 2.342], [2.545, 10.729, 1.036], [6.377, 2.678, 10.496], [10.92, 1.653, 3.074], [4.951, 9.483, 4.692], [1.302, 3.622, 4.279], [8.991, 6.849, 9.018], [4.039, 5.126, 3.3], [3.246, 8.03, 2.238], [0.065, 10.749, 10.818], [10.582, 7.035, 6.707]], "O": [[4.679, 3.488, 1.401], [10.377, 5.469, 4.485], [0.558, 3.823, 1.63], [8.144, 6.588, 5.45], [0.907, 0.504, 8.315], [6.765, 3.038, 4.322], [2.606, 2.06, 10.696], [6.961, 2.028, 1.887], [6.784, 10.561, 0.376], [4.827, 8.179, 7.188], [0.725, 9.044, 8.785], [10.815, 0.088, 5.13], [8.385, 9.878, 6.328], [5.987, 6.932, 3.674], [3.011, 5.666, 0.783], [1.253, 3.027, 7.286], [4.034, 10.145, 9.039], [7.91, 0.695, 8.215], [0.541, 6.385, 9.095], [5.44, 5.263, 5.664], [6.89, 3.942, 8.264], [2.824, 7.614, 8.805], [3.621, 7.215, 4.894], [5.273, 0.343, 6.657], [10.108, 5.38, 0.354], [9.519, 2.817, 0.28], [9.817, 4.635, 8.039], [8.496, 9.844, 2.323], [6.685, 7.118, 10.045], [4.646, 1.09, 0.858], [6.467, 8.409, 1.705], [1.672, 8.794, 4.355], [0.331, 3.596, 10.084], [1.571, 5.324, 5.953], [9.972, 10.41, 8.281], [4.269, 7.644, 10.925], [9.703, 2.447, 5.728], [0.264, 9.588, 1.958], [3.39, 3.153, 6.048], [8.182, 6.557, 2.322], [4.455, 2.581, 8.639], [3.386, 0.584, 4.903], [8.542, 1.035, 3.79], [9.941, 8.097, 4.321], [7.575, 9.343, 8.829], [1.369, 6.384, 3.443]], "Si": [[6.632, 6.819, 2.167], [2.454, 7.607, 3.629], [2.969, 7.374, 0.73], [1.006, 2.766, 2.79], [4.829, 6.032, 4.434], [1.899, 3.706, 5.96], [4.33, 5.067, 1.673], [10.278, 6.239, 8.163], [2.905, 1.23, 0.849], [7.674, 9.356, 1.002], [4.014, 8.667, 5.818], [9.735, 6.792, 5.291], [1.153, 9.833, 0.597], [5.604, 3.591, 9.236], [5.333, 6.416, 10.609], [7.053, 1.67, 3.527], [0.815, 5.259, 4.482], [3.62, 8.886, 8.113], [8.405, 10.384, 7.839], [10.76, 3.889, 0.317], [0.158, 10.547, 9.191], [1.362, 7.729, 9.491], [10.009, 1.393, 4.535], [8.077, 8.015, 9.722], [4.949, 11.131, 5.114], [5.743, 2.37, 0.814]]}}, "structure_relaxed_by_dft": {"cubic_cell_side_angstrom": 11.158, "positions_angstrom": {"La": [[3.064, 0.937, 7.357], [7.585, 8.869, 4.469], [8.161, 4.863, 10.179], [7.514, 4.409, 6.067], [4.759, 10.054, 2.023], [0.216, 9.219, 6.266], [2.512, 4.031, 9.554], [10.315, 2.342, 8.014], [4.208, 2.782, 3.959], [9.543, 0.659, 1.264], [10.206, 7.434, 1.769], [5.952, 0.337, 9.357], [1.496, 10.981, 3.495]], "N": [[8.705, 8.512, 0.008], [5.729, 5.871, 1.073], [2.767, 9.435, 6.713], [4.849, 5.025, 9.756], [1.524, 8.09, 0.014], [5.794, 0.581, 3.771], [2.421, 1.931, 2.342], [2.549, 10.714, 1.04], [6.379, 2.678, 10.481], [10.903, 1.66, 3.085], [4.956, 9.453, 4.684], [1.312, 3.616, 4.277], [8.963, 6.825, 8.984], [4.016, 5.117, 3.291], [3.243, 8.027, 2.246], [0.07, 10.741, 10.801], [10.581, 7.028, 6.692]], "O": [[4.686, 3.476, 1.412], [10.362, 5.453, 4.474], [0.56, 3.82, 1.625], [8.134, 6.583, 5.436], [0.903, 0.477, 8.265], [6.75, 3.034, 4.308], [2.585, 2.061, 10.676], [6.97, 2.01, 1.88], [6.774, 10.553, 0.358], [4.829, 8.15, 7.186], [0.716, 9.018, 8.77], [10.811, 0.115, 5.158], [8.409, 9.858, 6.3], [5.959, 6.917, 3.668], [3.005, 5.663, 0.776], [1.255, 3.024, 7.284], [4.034, 10.131, 9.037], [7.911, 0.71, 8.175], [0.545, 6.36, 9.081], [5.409, 5.254, 5.668], [6.881, 3.924, 8.254], [2.825, 7.594, 8.803], [3.601, 7.199, 4.896], [5.282, 0.337, 6.651], [10.076, 5.378, 0.37], [9.511, 2.798, 0.26], [9.801, 4.621, 8.013], [8.466, 9.824, 2.319], [6.667, 7.111, 10.018], [4.641, 1.09, 0.858], [6.45, 8.397, 1.691], [1.663, 8.783, 4.364], [0.335, 3.615, 10.062], [1.587, 5.326, 5.95], [9.943, 10.386, 8.296], [4.265, 7.643, 10.917], [9.671, 2.467, 5.722], [0.257, 9.595, 1.958], [3.393, 3.139, 6.049], [8.169, 6.569, 2.337], [4.45, 2.554, 8.63], [3.385, 0.569, 4.896], [8.531, 1.024, 3.794], [9.936, 8.084, 4.302], [7.548, 9.336, 8.796], [1.366, 6.375, 3.431]], "Si": [[6.615, 6.809, 2.163], [2.447, 7.601, 3.631], [2.961, 7.374, 0.738], [1.009, 2.764, 2.788], [4.803, 6.015, 4.431], [1.903, 3.702, 5.957], [4.322, 5.055, 1.668], [10.263, 6.226, 8.139], [2.9, 1.231, 0.844], [7.659, 9.34, 0.984], [4.015, 8.649, 5.817], [9.731, 6.779, 5.277], [1.154, 9.831, 0.594], [5.591, 3.578, 9.225], [5.319, 6.408, 10.586], [7.042, 1.659, 3.52], [0.819, 5.25, 4.479], [3.622, 8.866, 8.111], [8.395, 10.369, 7.81], [10.74, 3.89, 0.315], [0.159, 10.524, 9.177], [1.359, 7.71, 9.483], [9.993, 1.401, 4.537], [8.06, 8.002, 9.686], [4.953, 11.103, 5.106], [5.748, 2.361, 0.815]]}}, "run_times": ["melt and quench on the learned potential PET-MAD-S 1.6 (with VASP's single points, to correct its pressure), 6 runs (97 to 102 atoms): 5,275 to 6,925 s each on 4 vCPUs (AMD EPYC).", "r²SCAN+rVV10 relaxation in VASP, 6 runs (97 to 102 atoms): 302 to 851 s each on 16 vCPUs (AMD EPYC, Intel Xeon).", "r²SCAN response to a field in VASP, 4 runs (97 to 102 atoms): 1,239 to 2,644 s each on 16 vCPUs (AMD EPYC, Intel Xeon).", "r²SCAN+rVV10 force constants in VASP, 4 runs (97 to 102 atoms): 606 to 1,259 s each on 16 vCPUs (AMD EPYC, Intel Xeon).", "r²SCAN+rVV10 elastic constants in VASP, 6 runs (97 to 102 atoms): 767 to 1,830 s each on 16 vCPUs (AMD EPYC, Intel Xeon).", "HSE06 levels in VASP, 4 runs (97 to 102 atoms): 203 to 300 s each on 16 vCPUs (AMD EPYC, Intel Xeon).", "r²SCAN optical spectrum in VASP, 4 runs (97 to 102 atoms): 960 to 1,346 s each on 16 vCPUs (AMD EPYC, Intel Xeon)."]}